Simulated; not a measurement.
{"formula": "RbSmMo2O8", "space_group": "Pbcn", "property": "point defect", "of": {"defect": "Pr on Sm's site"}, "method": {"name": "DD-RSH-CAM supercell at one k-point, with the atoms held where r²SCAN left them after a search in PBEsol, and corrected for its size, with the 4f electrons of Pr held in the core, as many as Pr³⁺ has", "program": "VASP 6.6.1, with our DFT code for the band gap and the permittivities, and pydefect 0.10.1 for the correction", "known_error": "This sort of defect wasn't checked systematically, but donors' levels deeper than 0.1 eV were 0.4 eV from measured ones on average, and anion vacancies' 0.2 eV; any level at which the 4f shell of Pr gains or loses an electron is missing, and so is any charge that needs one."}, "notes": ["The 4f electrons of Pr are held in the core, so any band edge, level or trapping that they would bring is left out.", "An electron that might trap itself beside it wasn't sought. This Pr has no valence electron left to give once the defect's charge is 0, so at +2 the further holes are on the host's atoms. Only the nearest neighbours are listed, so longer bonds may be left out.", "The remaining notes are on the crystal's structure and ground state.", "Sm is calculated as trivalent, with its 4f electrons held in the core, so their moment and levels are left out. Its PAW file is pslibrary's, regenerated with an added f projector that was set by agreement with VASP.", "Sm's empty 4f level may really lie below the conduction band, and narrow the gap.", "The gap in r²SCAN is usually too narrow, unless a real 4f level lies inside it."], "caution": "Some of these results are doubtful; see the notes after them.", "values": {"host_band_gap_eV": 7.1, "stable_charges": null, "transition_levels": [{"charges": "+2/+1", "above_valence_band_eV": null, "below_conduction_band_eV": null}, {"charges": "+1/0", "above_valence_band_eV": null, "below_conduction_band_eV": null}]}, "structure": {"cell": {"a": 5.142, "b": 19.161, "c": 8.147}, "sites": [["Rb", "4c", 0, 0.2282, 0.25], ["Sm", "4c", 0, 0.9945, 0.25], ["Mo", "8d", 0.0208, 0.4011, 0.5134], ["O", "8d", 0.1017, 0.3174, 0.9783], ["O", "8d", 0.2253, 0.4037, 0.3393], ["O", "8d", 0.2473, 0.4641, 0.0019], ["O", "8d", 0.2369, 0.41, 0.6834]], "relaxed_in": "r²SCAN", "starting_structure": "a measured one from the Crystallography Open Database"}, "ground_state": {"method": "r²SCAN", "program": "our DFT code", "energy_above_hull_meV_per_atom": 0, "magnetic_order_without_4f_moments": "none"}, "notes_on_the_results": {"notes": ["Charges from +2 to −2 were calculated, in a supercell of 96 atoms whose images lie 9.6 Å apart. There, at one mean-value k-point, away from Γ, VASP relaxed 16 defect structures with PBEsol, and then, with r²SCAN, the best at each charge that the defect held. A relaxation stops, often at its first step in the second functional, once it is predicted to gain under 4 meV more in the first or 8 meV in the second, and that gain is counted. One that runs out of steps may have up to 50 meV left. The size correction (after Kumagai and Oba) uses a static permittivity taken as 6.3 to 10.8 by axis. In our DFT code's perturbation theory with r²SCAN a polar vibration is too near zero in frequency to fix the permittivity, and that vibration is taken as real and very soft.", "VASP then ran DD-RSH-CAM on three of the defect's structures and on the perfect cell, with the atoms held. Those are the states that were stable in r²SCAN or might become so, and the hybrid hasn't tested any other charge. The valence-band top is the perfect cell's highest level, moved by r²SCAN's step from its k-point to the true top, and the gap of 7.1 eV is DD-RSH-CAM's by our DFT code. The 4f electrons of Sm are held in the core, so any band edge, level or trapping that they would bring is left out. DD-RSH-CAM's share of exact exchange falls from 100% at short range to 31% at long range, which is the inverse of the crystal's electronic permittivity, and is half way between at 0.4 Å. Where a band edge is made of d levels whose shell isn't full, DD-RSH-CAM's gap can be far too wide: by 1 to 3 eV in the monoxides from MnO to NiO (Liu et al., 2020, J. Phys.: Condens. Matter 32, 015502). In our tests it is 0.7 eV too wide in TiO₂, whose shell is empty, and in LiCoO₂, whose cobalt has no moment, it is 6.5 eV where HSE06 gives 4.2.", "The study in r²SCAN has these doubts. A hole traps itself beside it by 0.95 eV, and in the perfect crystal by 0.86 eV, so the defect hardly binds it, and the energy and levels at a charge of +1 aren't counted. The hybrid ran only on its structures, so a level beside a charge of +1 isn't settled here either.", "As the Fermi level rises through the gap, the defect's charge seems to go from +2 to +1, then 0. (+2/+1) isn't settled, and came out 0.47 eV above the valence-band top and 6.63 eV below the conduction-band bottom. (+1/0) isn't settled, and came out 2.11 eV above the valence-band top and 4.99 eV below the conduction-band bottom. No negative state was found to be stable in the gap.", "Counting from the valence-band top, the study from r²SCAN's energies, in HSE06's gap of 5.1 eV, has (+1/0) at 0.95 eV. That puts (+1/0) 4.16 eV below HSE06's conduction-band bottom. That study's energy at a charge of +1 isn't plain r²SCAN's, whose self-interaction tends to spread a carrier. The trapped hole's energy is taken from its orbital, as calculated in the same structure without that carrier. Not all of that study's levels are settled.", "At a charge of 0, it has 8 O at 2.40 to 2.58 Å, where Sm had 8 O at 2.34 to 2.55 Å. At a charge of +1, with one unpaired electron and 52% of the atoms' spin on one O, it has 8 O at 2.37 to 2.62 Å, where Sm had 8 O at 2.34 to 2.55 Å. At a charge of +2, it has 7 O at 2.33 to 2.83 Å, where Sm had 8 O at 2.34 to 2.55 Å (of which 1 O is now 2.86 Å away), and lies 0.4 Å off the site, and 4 O atoms have moved 0.7 to 0.8 Å off their sites, and two O have formed a bond of 1.54 Å.", "At a charge of +2, DD-RSH-CAM leaves a force of 2.8 eV/Å, net of any in the perfect cell, on an atom, so that state might gain up to some tenths of an eV by relaxing. With self-interaction taken out, the study in r²SCAN traps a hole 0.95 eV from the valence-band top, at a charge of +1. Methods can differ by half an eV or more on such a carrier, even on one structure.", "The remaining notes are on the crystal's structure and ground state.", "Learned potentials relaxed some other structures of this formula and put them higher, and DFT didn't calculate them, so one may still be lower."]}, "run_times": {"this_property": ["Our DFT code, r²SCAN DFPT permittivity and Born charges with their ground state (48 atoms, 12 k-points): 11 min on 16 vCPUs (Intel Xeon).", "Our DFT code, RPA@r²SCAN dielectric matrix at one q-point with its ground state (48 atoms, 2 k-points, 3,349 empty bands, 100 eV screening cutoff): 3.5 min on 16 vCPUs (AMD EPYC).", "Our DFT code, DD-RSH-CAM single point (48 atoms, 8 k-points): 3.1 min on 32 vCPUs (Intel Xeon).", "Our DFT code, DD-RSH-CAM's screened stand-in single point with band energies (48 atoms, 8 k-points, bands at 1 k-point): 3.5 min on 32 vCPUs (AMD EPYC).", "Our DFT code, r²SCAN single point (48 atoms, 12 k-points): 25 s on 4 vCPUs (Intel Xeon).", "Our DFT code, HSE06 single point with band energies (48 atoms, 8 k-points, bands at 1 k-point): 2.6 min on 32 vCPUs (Intel Xeon).", "Our DFT code, r²SCAN single point with band energies (48 atoms, 24 k-points, bands at 4 k-points): 14 s on 16 vCPUs (AMD EPYC).", "Our DFT code, r²SCAN DFPT Γ-point phonons, permittivity and Born charges with their ground state (48 atoms, 12 k-points): 37 min on 16 vCPUs (Intel Xeon).", "pydefect, finite-size charge corrections, 26 runs: 2 to 5 s each on 4 vCPUs, summing to 90 s.", "Its runs, timed or not, include those on the perfect crystal, and the semilocal search for the defect's structures."]}}